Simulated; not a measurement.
{"formula": "V3Ru3Ir2", "space_group": "Pmmm", "property": "magnetocrystalline anisotropy and orbital moments", "method": {"name": "r²SCAN with spin–orbit coupling, in the projected form, by second variation, summed by tetrahedra", "program": "dft", "known_error": "On 20 ferromagnetic metals in our tests, given their measured structures and orders, it had the measured easy direction for 16 and the anisotropy constant within a factor of two for 10, but another order can reverse its sign. r²SCAN has no unique form for spins that can tilt. On 60 random magnets with small cells, in the DFT code but with smearing, older PAW data and coarser k-meshes, the spin–orbit part in its multicollinear form, which we trust less, differed from the projected form's by a median of 21%, and had the other sign for 6. In the projected form, second variation came within 10% of self-consistent runs for 56 of the 58 of those that had both."}, "notes": ["The anisotropy is for 0 K, and includes the dipolar energy. We haven't tested the orbital moments against measurements."], "caution": "Some of these results are doubtful; see the notes after them.", "values": {"anisotropy_constant_MJ_per_m3": 0.082, "anisotropy_energy_meV_per_magnetic_atom": 0.055, "easy_axis": "a", "hard_axis": "b", "direction_is_clear_of_the_k_point_error": true, "orbital_moments_μB": {"spins along a": {"V1": 0.004, "Ru1": -0.004}, "spins along c": {"V1": 0.0, "Ru1": 0.002}}}, "structure": {"cell": {"a": 3.656, "b": 3.814, "c": 7.817}, "sites": [["V", "1a", 0, 0, 0], ["V", "2r", 0, 0.5, 0.2656], ["Ru", "1c", 0, 0, 0.5], ["Ru", "1f", 0.5, 0.5, 0], ["Ru", "1h", 0.5, 0.5, 0.5], ["Ir", "2s", 0.5, 0, 0.2503]], "relaxed_in": "r²SCAN", "starting_structure": "a calculated one from the Alexandria database"}, "ground_state": {"method": "r²SCAN", "program": "dft", "energy_above_hull_meV_per_atom": 76, "magnetic_order": "antiferromagnetic", "kind_of_order_is_decided_in_this_method": false}, "notes_on_the_results": {"notes": ["In the calculated order, spins are opposed in all of the V1–V1 pairs at 3.66 Å and in all at 3.81 Å. An element's sites are numbered as they come in the structure. The real crystal's pattern can be another.", "Spin–orbit coupling is added to the collinear state by second variation. In r²SCAN the spin moments within atomic spheres are V1 ±0.60 μB.", "The easiest direction is a. Spins along c cost 0.055 meV per magnetic atom more, and along b, the hardest, 0.196. The barrier between the first two is K = 0.082 MJ/m³, to within about 0.037 from the k-points and how they are summed.", "In meV per magnetic atom, the energy along c less that along a is made of +0.0069 from spin–orbit coupling in second variation with smearing, +0.0500 from removing the smearing and −0.0014 from the dipolar fields between the atoms (without a sample's shape). Half the change in each element's spin–orbit energy is V +0.0096, Ru +0.0501, Ir −0.0715. That splits what two elements cause together equally between them, and would add up to the first part if second order were exact. Here the shares add up to −0.0117, which is far from it, so they are at best a rough guide to which element causes the anisotropy.", "Orbital moments are means over a site's atoms, projected on orthogonalised (Löwdin) atomic orbitals, in second variation, and positive where parallel to the atom's spin.", "The elements' parts nearly cancel, so second variation may be far off a self-consistent result.", "The dipolar part is summed over the spin density of the run without spin–orbit coupling. It leaves out each atom's field on itself, taking an atom to be all the points that lie nearest to it. With touching spheres as the atoms, it would be −0.002 meV per magnetic atom, in place of −0.001.", "In its projected form, r²SCAN sees the spin density only along the direction that is being tested, so a tilt of the spins away from that direction has no exchange field.", "The finest k-mesh has 1,960 points. The directions' energies are summed on it by tetrahedra, which have no smearing but converge more slowly with the k-mesh. The density, the spin and orbital moments and the elements' shares have a Gaussian smearing of 0.1 eV. The PAW data and the cutoff, of 627 eV, are the defaults of the DFT code.", "The remaining notes are on the crystal's structure and ground state.", "The magnetic order is undecided, since the lowest states are too close to rank with confidence. DFT often gives a metal weak moments that the real one lacks, so this one's may not be real."]}, "run_times": {"this_property": ["r²SCAN single point (16 atoms, 245 k-points, spin-polarised): 3.2 min on 8 vCPUs (Intel Xeon).", "NumPy and SciPy, dipolar sum over the spin density: 26 s on 8 vCPUs (Intel Xeon).", "r²SCAN single point with force-theorem magnetic anisotropy, continued from the converged state (16 atoms, 245 k-points, 1,960-point k-mesh for the non-self-consistent bands, spin-polarised): 21 min on 8 vCPUs (Intel Xeon).", "Together these used 3.3 vCPU-hours."]}}